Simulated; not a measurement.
{"formula": "NiIrTe4", "space_group": "P2/m", "property": "Bader charges", "method": {"name": "r²SCAN+rVV10, with Bader's analysis of the density", "program": "our DFT code", "known_error": "In our tests on over 100 crystals, our DFT code's and VASP's mean charges of an element differed by 0.01 e in the median, and by about 0.3 e at most, in perchlorates, where our DFT code's match a calculation with all the electrons."}, "notes": ["A Bader charge is not an oxidation state: in a salt it's usually smaller, and in an alloy it also counts how the atoms share the space.", "Our own script averages the atoms' charges, and gives any maximum of the density on a bond between two like atoms of a non-metal or metalloid to those atoms.", "Electrons between the atoms, as in an electride, count as an atom's unless the density has a maximum there.", "The values leave out spin–orbit coupling."], "values": {"mean_charges_e": {"Ni": 0.07, "Ir": -0.4, "Te": 0.08}, "mean_basin_volumes_Å3": {"Ni": 12.9, "Ir": 20.0, "Te": 27.3}}, "structure": {"cell": {"a": 5.341, "b": 3.94, "c": 6.745, "beta": 90.6}, "sites": [["Ni", "1a", 0, 0, 0], ["Ir", "1f", 0, 0.5, 0.5], ["Te", "2m", 0.2591, 0, 0.3386], ["Te", "2n", 0.235, 0.5, 0.845]], "relaxed_in": "r²SCAN+rVV10", "starting_structure": "a calculated one from the Alexandria database"}, "ground_state": {"method": "r²SCAN+rVV10", "program": "our DFT code", "energy_above_hull_meV_per_atom": 5, "magnetic_order": "none"}, "run_times": {"this_property": ["Our DFT code, r²SCAN+rVV10 single point with Bader charges (6 atoms, 630 k-points): 16 s on 16 vCPUs (AMD EPYC)."]}}